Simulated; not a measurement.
{"formula": "BaYbI4", "space_group": "P2/m", "property": "refractive index and optical absorption", "method": {"name": "r²SCAN+rVV10 by independent particles, moved to HSE06's gap, without excitons, local fields, phonons or spin–orbit coupling", "program": "dft", "known_error": "We have no test on compounds of ytterbium, and in our tests on 54 other crystals with direct gaps over 1.2 eV, it missed the refractive index measured below the gap by 3% on average."}, "notes": ["The onsets share the error of HSE06's gap. In our tests on two compounds of divalent ytterbium, HSE06's gap without spin–orbit coupling was 0.3 and 0.85 eV narrower than the measured one.", "HSE06 puts ytterbium's filled 4f levels too high, so a gap that starts from them is too narrow, and far too narrow with the coupling.", "The remaining notes are on the crystal's structure and ground state.", "r²SCAN binds trivalent Yb too weakly, by about 0.6 eV for each Yb atom beyond its usual error, and divalent YbCl₂ by 0.4, in our tests against measurement.", "r²SCAN puts ytterbium's filled 4f states too high, so the real gap may be much wider than r²SCAN's.", "The ground state's two gaps alone don't show whether spin–orbit coupling has inverted the bands.", "With spin–orbit coupling a gap in r²SCAN+rVV10 is usually too narrow, unless the bands are inverted, so it needn't be nearer the real one than the gap without."], "caution": "Some of these results are doubtful; see the notes after them.", "values": {"refractive_index_at_long_wavelengths": 1.86, "electronic_permittivity": 3.44, "refractive_index_at_589_nm": 1.91, "refractive_index_at_589_nm_by_polarisation": {"perpendicular to the bc plane": 1.86, "along b": 1.93, "along c": 1.95}, "birefringence_at_long_wavelengths": 0.067, "birefringence_at_589_nm": 0.096, "abbe_number": 15, "onset_of_direct_absorption_at_1_per_μm_eV": 2.85, "onset_above_band_gap_eV": 0.06, "onset_of_direct_absorption_at_10_per_μm_eV": 6.53, "direct_absorption_at_589_nm_per_μm": 0, "efficiency_of_an_ideal_solar_cell_0.5_μm_thick_by_direct_absorption_percent": 6.4}, "structure": {"cell": {"a": 7.416, "b": 4.707, "c": 8.358, "beta": 110.85}, "sites": [["Ba", "1a", 0, 0, 0], ["Yb", "1f", 0, 0.5, 0.5], ["I", "2m", 0.2522, 0, 0.7238], ["I", "2n", 0.2614, 0.5, 0.2809]], "relaxed_in": "r²SCAN+rVV10", "starting_structure": "a calculated one from the Alexandria database"}, "ground_state": {"method": "r²SCAN+rVV10", "program": "dft", "energy_above_hull_meV_per_atom": 74, "magnetic_order": "none"}, "notes_on_the_results": {"notes": ["The shift to HSE06's gap, of 2.17 eV, is probably set by d or f levels. It would then be false for the other transitions, and this spectrum far from the real one.", "Every transition is moved up by 2.17 eV, which makes the least direct gap 2.79 eV, as in HSE06. That is also its band gap.", "The transition across r²SCAN+rVV10's least direct gap, at Γ, is weak: its Kane energy 2|p|²/m is 0.04 eV, as a mean over polarisations. That is summed over the 3 transitions within about 0.03 eV of the lowest. No transition at that point up to 3.0 eV higher has a mean Kane energy of 1 eV.", "Some polarisation reaches 1 per μm at 2.80 eV, and at 3.00 eV all of them do, a spread of 0.20 eV. The first polarisation lies along b and the last nearly perpendicular to the bc plane, 90° apart.", "Up to 10 eV, the mean ε₂, smoothed by 0.1 eV, has peaks of 0.80 at 3.8 eV and 7.5 at 9.0 eV.", "Sunlight (AM1.5G) offers 3.2 mA/cm² above the band gap of 2.79 eV, of which a film 500 nm thick on a mirror, with no reflection at its front, absorbs 2.8. With only the radiative loss of a perfect absorber with that gap, a film's efficiency would be 6.4%. That is as uncertain as the absorption near the edge.", "The shift exceeds the gap that it corrects, so the strength of the absorption near the edge is uncertain. Local fields would lower the index and the absorption most for light polarised perpendicular to its layers. In our tests on four layered semiconductors, that index less the one within the layers was 0.2 to 0.6 too high, so a large birefringence may be half the real one, and a small one many times too small or of the wrong sign. If p, d or f levels of I form a band edge, spin–orbit coupling mixes them, which can brighten a weak or forbidden transition, though not one that parity forbids, and can shrink the spread between polarisations. r²SCAN+rVV10 misplaces the f levels of Yb, so the transitions from or to them are unreliable.", "Spin–orbit coupling, which is left out, narrows the least direct gap by 0.61 eV, and may move the onsets by as much. The Abbe number would be lower, with the edge so near to blue light. A solar cell's efficiency could be far from this one.", "The remaining notes are on the crystal's structure and ground state.", "Another structure of this formula, one built by analogy in space group C2/c, lies 8 meV per atom below the crystal."]}, "run_times": {"this_property": ["HSE06 single point with band energies (6 atoms, 54 k-points, bands at 7 k-points): 3.1 min on 16 vCPUs (Intel Xeon).", "r²SCAN+rVV10 single point with independent-particle optics (6 atoms, 120 k-points, 60-point k-mesh for the optics, 107 bands, k·p interpolation between the k-points): 71 s on 4 vCPUs (Intel Xeon).", "r²SCAN+rVV10 single point with independent-particle optics (6 atoms, 120 k-points, 1 k-point for the optics, 22 empty bands): 49 s on 4 vCPUs (Intel Xeon).", "Together these used 57 vCPU-minutes."]}}